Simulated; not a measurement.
{"material": "amorphous TiO₂ on Ga₂AsSb", "family": "amorphous insulators on silicon, germanium and other cubic channels", "design": {"channel": "Ga2AsSb", "host": "Ti", "guest": null, "share": 0.4, "nitrogen": 0}, "what": "one periodic stack of amorphous TiO₂ and Ga₂AsSb(001), with two interfaces", "formula": "Ga48Ti48As20O108Sb20", "method": "A stack is periodic, with two abrupt interfaces on Ga₂AsSb(001), and has no native oxide, interlayer, hydrogen or fixed charge. Both of the channel's faces end in Ga. The insulator has just enough extra anions to take the electrons of the faces' cut bonds. The channel is an unstrained, ordered cell of eight atoms, and not a random alloy. The insulator was melted and quenched between the faces by the learned potential PET-MAD, with every mass set to 25 u, under restraints that keep the channel whole, its back bonds free of anions, the anions apart and the film unpolarised. Then r²SCAN relaxed it for up to about eight steps at one k-point, with the channel's inner planes held, and lined up the two sides by the potentials at their atoms. The insulator's edges are medians over 6 cells of the glass alone, which PET-MAD quenched and r²SCAN relaxed. They are from PBE0 with 1/ε∞ of exact exchange, in one snapshot of PET-MAD's zero-point and 300 K vibrations. The channel's edges are HSE06's at r²SCAN's lattice, with the valence edge raised as spin–orbit coupling raises r²SCAN's. The code is our DFT code, but for the channel's lattice and spin–orbit shift and the glass's ε∞, which are VASP's.", "check_against_measurements": {"summary": "This method failed its check, against internal photoemission from one group on 12 channels and photoemission from seven groups on silicon. Between channels, a change in the insulator's conduction edge over the channel's valence edge was 0.68 eV off (root mean square), where 0.5 was allowed and predicting no change gives 0.70. A change of insulator was 0.69 eV off for electrons, against 0.64, and 0.87 for holes, against 0.92. Without silica, both were about twice as far off as predicting no change. Against internal photoemission, the conduction edges of insulators other than silica lay 0.5 eV too low on silicon, on average, and 0.5 eV too high on germanium. Barriers for holes were 0.7 eV too high on average, and Al₂O₃'s and HfO₂'s on silicon 0.9 to 2.3 eV too high. Nine of the alloy channels weren't compared, SiGe among them. The channel's gap, which the barrier for electrons subtracts, is unchecked, as are the density, the permittivity and the bonds.", "properties": {}}, "caveats": ["The potential feels no long-range field, and it sets where the ions near the interface end up, and so the interface's dipole. Melting eight pairs again in r²SCAN moved their mean barriers by up to 0.7 eV, and the standard errors leave that out.", "A stack has a gap if r²SCAN gives it over 0.3 eV at its one k-point. The others are averaged in, and the mean is unsound if they are the majority.", "By our own rule, a cell is partly crystallised if its cations' strongest Bragg peak is over half a perfect crystal's. Glassy ones have 0.15 to 0.4 of it, and some lie between.", "The hybrid's gaps of these glasses can miss those of real films by about 2 eV either way. Silica's is 9.9 eV against a measured 8.9 (Afanas'ev and Stesmans, 2000)."], "this_stack": {"electron_barrier_ev": 0.552, "hole_barrier_ev": 3.704, "r2scan_gap_at_one_k_point_ev": 0.545}, "mean_of_all_stacks": {"electron_barrier_ev": 0.909, "hole_barrier_ev": 3.347, "percent_with_a_gap": 100.0}, "partly_crystallised": false, "strongest_bragg_peak_of_the_cations": 0.199, "mean_atom_of_the_channel_faces": {"bonds_to_insulator_anions": 2.188, "bonds_to_insulator_cations": 0.125, "bonds_along_the_face": 0.0, "share_with_under_four_bonds": 0.0}, "largest_force_left_ev_angstrom": 0.11, "quench_ps": 14.7, "structure_from_learned_potential": {"lattice_angstrom": [[11.814, 0.0, 0.0], [0.0, 11.814, 0.0], [0.0, 0.0, 31.804]], "sites_fractional": [["Ga", 0.0287, 0.0089, 0.4807], ["Ga", 0.2236, 0.224, 0.461], ["Ga", 0.0416, 0.4964, 0.4533], ["Ga", 0.2094, 0.7236, 0.467], ["Ga", 0.5432, 0.0084, 0.4617], ["Ga", 0.7371, 0.2437, 0.4686], ["Ga", 0.5305, 0.5397, 0.465], ["Ga", 0.725, 0.7478, 0.4592], ["As", 0.1395, 0.3645, 0.4096], ["Sb", 0.3825, 0.1177, 0.421], ["As", 0.1209, 0.8777, 0.4221], ["Sb", 0.3722, 0.6315, 0.4191], ["As", 0.6276, 0.3823, 0.4219], ["Sb", 0.8865, 0.1266, 0.4222], ["As", 0.6302, 0.8769, 0.4103], ["Sb", 0.8758, 0.621, 0.4202], ["Ga", 0.0057, 0.2455, 0.3705], ["Ga", 0.2396, 0.9943, 0.3735], ["Ga", 0.0082, 0.7536, 0.3739], ["Ga", 0.2493, 0.505, 0.3697], ["Ga", 0.5111, 0.255, 0.3739], ["Ga", 0.7519, 0.013, 0.3714], ["Ga", 0.5064, 0.7484, 0.3703], ["Ga", 0.7418, 0.4994, 0.3725], ["As", 0.125, 0.125, 0.325], ["Sb", 0.375, 0.375, 0.325], ["As", 0.125, 0.625, 0.325], ["Sb", 0.375, 0.875, 0.325], ["As", 0.625, 0.125, 0.325], ["Sb", 0.875, 0.375, 0.325], ["As", 0.625, 0.625, 0.325], ["Sb", 0.875, 0.875, 0.325], ["Ga", 0.0087, 0.0, 0.2786], ["Ga", 0.2413, 0.25, 0.2786], ["Ga", 0.0087, 0.5, 0.2786], ["Ga", 0.2413, 0.75, 0.2786], ["Ga", 0.5087, 0.0, 0.2786], ["Ga", 0.7413, 0.25, 0.2786], ["Ga", 0.5087, 0.5, 0.2786], ["Ga", 0.7413, 0.75, 0.2786], ["As", 0.125, 0.375, 0.2322], ["Sb", 0.375, 0.125, 0.2322], ["As", 0.125, 0.875, 0.2322], ["Sb", 0.375, 0.625, 0.2322], ["As", 0.625, 0.375, 0.2322], ["Sb", 0.875, 0.125, 0.2322], ["As", 0.625, 0.875, 0.2322], ["Sb", 0.875, 0.625, 0.2322], ["Ga", 0.0087, 0.25, 0.1857], ["Ga", 0.2413, 0.0, 0.1857], ["Ga", 0.0087, 0.75, 0.1857], ["Ga", 0.2413, 0.5, 0.1857], ["Ga", 0.5087, 0.25, 0.1857], ["Ga", 0.7413, 0.0, 0.1857], ["Ga", 0.5087, 0.75, 0.1857], ["Ga", 0.7413, 0.5, 0.1857], ["As", 0.125, 0.125, 0.1393], ["Sb", 0.375, 0.375, 0.1393], ["As", 0.125, 0.625, 0.1393], ["Sb", 0.375, 0.875, 0.1393], ["As", 0.625, 0.125, 0.1393], ["Sb", 0.875, 0.375, 0.1393], ["As", 0.625, 0.625, 0.1393], ["Sb", 0.875, 0.875, 0.1393], ["Ga", 0.0069, 0.0062, 0.0937], ["Ga", 0.2431, 0.2518, 0.0898], ["Ga", 0.0104, 0.506, 0.092], ["Ga", 0.2355, 0.7511, 0.0899], ["Ga", 0.5022, 0.005, 0.0915], ["Ga", 0.7331, 0.2548, 0.0935], ["Ga", 0.5018, 0.4988, 0.0892], ["Ga", 0.7381, 0.7517, 0.093], ["As", 0.1304, 0.3867, 0.0461], ["Sb", 0.3753, 0.1259, 0.0384], ["As", 0.1105, 0.8844, 0.0447], ["Sb", 0.3539, 0.6136, 0.0419], ["As", 0.617, 0.3652, 0.0431], ["Sb", 0.8638, 0.1253, 0.0508], ["As", 0.6188, 0.8775, 0.0486], ["Sb", 0.8829, 0.6427, 0.0466], ["Ga", 0.9811, 0.2778, 0.0135], ["Ga", 0.2493, 0.9751, 0.9972], ["Ga", 0.9482, 0.8196, 0.9969], ["Ga", 0.2081, 0.5108, 0.9814], ["Ga", 0.5398, 0.2048, 0.987], ["Ga", 0.7353, 0.0007, 0.001], ["Ga", 0.5188, 0.73, 0.0082], ["Ga", 0.7428, 0.5048, 0.0107], ["O", 0.9126, 0.353, 0.9075], ["O", 0.3369, 0.8653, 0.7101], ["O", 0.9645, 0.2157, 0.5513], ["O", 0.4611, 0.4926, 0.6318], ["Ti", 0.7667, 0.3729, 0.797], ["Ti", 0.0083, 0.2361, 0.9125], ["O", 0.7225, 0.7103, 0.7383], ["O", 0.6457, 0.5362, 0.6862], ["O", 0.1884, 0.4354, 0.8233], ["O", 0.9663, 0.9417, 0.5907], ["O", 0.5465, 0.48, 0.9272], ["O", 0.3098, 0.4222, 0.9522], ["Ti", 0.4127, 0.4162, 0.913], ["O", 0.9843, 0.0537, 0.7865], ["O", 0.7714, 0.4964, 0.7606], ["O", 0.7413, 0.836, 0.5074], ["O", 0.8573, 0.4639, 0.5693], ["O", 0.1417, 0.3003, 0.8925], ["Ti", 0.5762, 0.7806, 0.5389], ["O", 0.6071, 0.6714, 0.4873], ["O", 0.3496, 0.904, 0.823], ["Ti", 0.4724, 0.9458, 0.7244], ["O", 0.8319, 0.3231, 0.7186], ["O", 0.6044, 0.7657, 0.6598], ["Ti", 0.6858, 0.8256, 0.7821], ["O", 0.6168, 0.4224, 0.5869], ["Ti", 0.4552, 0.0051, 0.5641], ["O", 0.2455, 0.2963, 0.5133], ["O", 0.0775, 0.4684, 0.7401], ["O", 0.2161, 0.0203, 0.9418], ["Ti", 0.4424, 0.1721, 0.8838], ["Ti", 0.1148, 0.2138, 0.6367], ["O", 0.5, 0.653, 0.5598], ["O", 0.5592, 0.2456, 0.6431], ["Ti", 0.3189, 0.7281, 0.5689], ["O", 0.1733, 0.1992, 0.5801], ["Ti", 0.7573, 0.3488, 0.5756], ["O", 0.4966, 0.3822, 0.7028], ["O", 0.0111, 0.3145, 0.667], ["O", 0.5948, 0.865, 0.8265], ["O", 0.7641, 0.5243, 0.9505], ["O", 0.1159, 0.7176, 0.8649], ["Ti", 0.0873, 0.2923, 0.5346], ["O", 0.4799, 0.2506, 0.9321], ["Ti", 0.6555, 0.896, 0.6343], ["O", 0.0733, 0.5521, 0.6588], ["Ti", 0.2707, 0.9873, 0.8924], ["Ti", 0.9565, 0.187, 0.8167], ["O", 0.3912, 0.2289, 0.7695], ["O", 0.1444, 0.8678, 0.7809], ["O", 0.755, 0.9514, 0.7648], ["Ti", 0.3438, 0.7504, 0.9391], ["Ti", 0.7464, 0.9902, 0.5182], ["O", 0.1171, 0.6064, 0.481], ["Ti", 0.594, 0.6812, 0.7051], ["O", 0.5523, 0.8218, 0.7427], ["O", 0.7976, 0.9229, 0.6525], ["O", 0.3364, 0.8513, 0.9794], ["O", 0.5518, 0.9421, 0.5168], ["O", 0.3065, 0.561, 0.5769], ["O", 0.7936, 0.723, 0.8105], ["Ti", 0.3213, 0.6997, 0.6858], ["O", 0.5676, 0.0178, 0.6043], ["O", 0.6385, 0.152, 0.7396], ["O", 0.9809, 0.7815, 0.6447], ["Ti", 0.8636, 0.2472, 0.6674], ["Ti", 0.0719, 0.6629, 0.9181], ["O", 0.4898, 0.4588, 0.5117], ["O", 0.0664, 0.9449, 0.6922], ["O", 0.2789, 0.5282, 0.6807], ["O", 0.3798, 0.1092, 0.6059], ["O", 0.5644, 0.9796, 0.6781], ["O", 0.6434, 0.0997, 0.9729], ["Ti", 0.3094, 0.4665, 0.6211], ["O", 0.1299, 0.1938, 0.8123], ["O", 0.3499, 0.7221, 0.635], ["O", 0.7691, 0.4663, 0.8421], ["O", 0.4055, 0.1049, 0.6977], ["O", 0.74, 0.2961, 0.5237], ["O", 0.6584, 0.8147, 0.583], ["Ti", 0.4843, 0.4963, 0.5648], ["O", 0.5336, 0.1388, 0.838], ["O", 0.2994, 0.7396, 0.5138], ["Ti", 0.5822, 0.4015, 0.6517], ["O", 0.8861, 0.5812, 0.6993], ["O", 0.8083, 0.1964, 0.7949], ["Ti", 0.9909, 0.5132, 0.5484], ["Ti", 0.292, 0.1807, 0.7249], ["O", 0.1946, 0.1548, 0.676], ["Ti", 0.3808, 0.4551, 0.7238], ["Ti", 0.5356, 0.1977, 0.7816], ["Ti", 0.3166, 0.5361, 0.824], ["O", 0.6342, 0.6273, 0.9954], ["O", 0.0206, 0.7717, 0.9482], ["O", 0.3737, 0.5376, 0.8761], ["O", 0.8372, 0.9073, 0.9763], ["Ti", 0.8635, 0.6505, 0.7602], ["O", 0.9645, 0.7423, 0.7373], ["O", 0.1839, 0.791, 0.584], ["O", 0.9834, 0.1114, 0.6324], ["O", 0.4225, 0.8566, 0.569], ["O", 0.1038, 0.1483, 0.487], ["O", 0.0619, 0.523, 0.9536], ["O", 0.7503, 0.3794, 0.6512], ["Ti", 0.8146, 0.6103, 0.8559], ["O", 0.9557, 0.5815, 0.8042], ["O", 0.4971, 0.7141, 0.9446], ["O", 0.8135, 0.2217, 0.6083], ["O", 0.6217, 0.3259, 0.7938], ["O", 0.0651, 0.8825, 0.5151], ["O", 0.7531, 0.0365, 0.5711], ["O", 0.3793, 0.3194, 0.8633], ["O", 0.2775, 0.6772, 0.8079], ["O", 0.699, 0.657, 0.8876], ["Ti", 0.0431, 0.8128, 0.5639], ["Ti", 0.1292, 0.4314, 0.6856], ["O", 0.4382, 0.0121, 0.8913], ["Ti", 0.9105, 0.4707, 0.943], ["O", 0.3957, 0.4815, 0.7801], ["O", 0.397, 0.1171, 0.5283], ["O", 0.9302, 0.5954, 0.8955], ["Ti", 0.0477, 0.4628, 0.7948], ["O", 0.2197, 0.0524, 0.7502], ["O", 0.2615, 0.3409, 0.7196], ["O", 0.8907, 0.3956, 0.9928], ["Ti", 0.4815, 0.9667, 0.8313], ["Ti", 0.1774, 0.8888, 0.7242], ["O", 0.4887, 0.0236, 0.7739], ["O", 0.0257, 0.2005, 0.965], ["O", 0.6697, 0.0956, 0.4806], ["O", 0.0913, 0.4164, 0.5713], ["O", 0.3789, 0.3551, 0.5816], ["O", 0.8939, 0.0328, 0.5145], ["O", 0.2941, 0.8247, 0.8919], ["O", 0.9907, 0.6672, 0.5555], ["Ti", 0.9522, 0.9395, 0.6501], ["Ti", 0.7849, 0.4675, 0.7018], ["O", 0.0016, 0.4099, 0.501], ["O", 0.9532, 0.1436, 0.8699], ["O", 0.4449, 0.627, 0.714], ["Ti", 0.8983, 0.0974, 0.5779], ["Ti", 0.2258, 0.2778, 0.8488], ["Ti", 0.7767, 0.1001, 0.7483], ["Ti", 0.2139, 0.8, 0.8344], ["Ti", 0.3212, 0.2232, 0.5607], ["Ti", 0.0155, 0.6819, 0.6849], ["O", 0.9495, 0.3481, 0.8056], ["O", 0.2276, 0.647, 0.9443], ["O", 0.1511, 0.9631, 0.8526], ["O", 0.1668, 0.737, 0.7013], ["Ti", 0.4931, 0.1115, 0.6471], ["O", 0.2891, 0.1365, 0.8671], ["O", 0.2047, 0.3567, 0.6391], ["Ti", 0.6254, 0.6057, 0.9359], ["Ti", 0.1308, 0.0283, 0.7994], ["O", 0.8469, 0.1134, 0.6971]]}, "structure_after_r2scan": {"lattice_angstrom": [[11.814, 0.0, 0.0], [0.0, 11.814, 0.0], [0.0, 0.0, 31.804]], "sites_fractional": [["Ga", 0.0335, 0.0078, 0.4802], ["Ga", 0.2283, 0.2227, 0.4609], ["Ga", 0.0407, 0.4884, 0.4525], ["Ga", 0.2003, 0.7151, 0.4719], ["Ga", 0.5427, 0.9943, 0.4648], ["Ga", 0.7363, 0.2369, 0.4696], ["Ga", 0.5366, 0.5335, 0.4649], ["Ga", 0.7357, 0.7463, 0.4563], ["As", 0.144, 0.3612, 0.4092], ["Sb", 0.3865, 0.1115, 0.4231], ["As", 0.1222, 0.8714, 0.4239], ["Sb", 0.3704, 0.6294, 0.4233], ["As", 0.6292, 0.3772, 0.4225], ["Sb", 0.8866, 0.1227, 0.4231], ["As", 0.6299, 0.8732, 0.4106], ["Sb", 0.8806, 0.6157, 0.4191], ["Ga", 0.0051, 0.2451, 0.3704], ["Ga", 0.2407, 0.9925, 0.3743], ["Ga", 0.0094, 0.7525, 0.3731], ["Ga", 0.2524, 0.5067, 0.37], ["Ga", 0.5092, 0.2515, 0.374], ["Ga", 0.7508, 0.0112, 0.3713], ["Ga", 0.5016, 0.7447, 0.371], ["Ga", 0.7409, 0.4975, 0.3719], ["As", 0.125, 0.125, 0.325], ["Sb", 0.375, 0.375, 0.325], ["As", 0.125, 0.625, 0.325], ["Sb", 0.375, 0.875, 0.325], ["As", 0.625, 0.125, 0.325], ["Sb", 0.875, 0.375, 0.325], ["As", 0.625, 0.625, 0.325], ["Sb", 0.875, 0.875, 0.325], ["Ga", 0.0087, 0.0, 0.2786], ["Ga", 0.2413, 0.25, 0.2786], ["Ga", 0.0087, 0.5, 0.2786], ["Ga", 0.2413, 0.75, 0.2786], ["Ga", 0.5087, 0.0, 0.2786], ["Ga", 0.7413, 0.25, 0.2786], ["Ga", 0.5087, 0.5, 0.2786], ["Ga", 0.7413, 0.75, 0.2786], ["As", 0.125, 0.375, 0.2322], ["Sb", 0.375, 0.125, 0.2322], ["As", 0.125, 0.875, 0.2322], ["Sb", 0.375, 0.625, 0.2322], ["As", 0.625, 0.375, 0.2322], ["Sb", 0.875, 0.125, 0.2322], ["As", 0.625, 0.875, 0.2322], ["Sb", 0.875, 0.625, 0.2322], ["Ga", 0.0087, 0.25, 0.1857], ["Ga", 0.2413, 0.0, 0.1857], ["Ga", 0.0087, 0.75, 0.1857], ["Ga", 0.2413, 0.5, 0.1857], ["Ga", 0.5087, 0.25, 0.1857], ["Ga", 0.7413, 0.0, 0.1857], ["Ga", 0.5087, 0.75, 0.1857], ["Ga", 0.7413, 0.5, 0.1857], ["As", 0.125, 0.125, 0.1393], ["Sb", 0.375, 0.375, 0.1393], ["As", 0.125, 0.625, 0.1393], ["Sb", 0.375, 0.875, 0.1393], ["As", 0.625, 0.125, 0.1393], ["Sb", 0.875, 0.375, 0.1393], ["As", 0.625, 0.625, 0.1393], ["Sb", 0.875, 0.875, 0.1393], ["Ga", 0.0075, 0.006, 0.0941], ["Ga", 0.2446, 0.2507, 0.09], ["Ga", 0.011, 0.5055, 0.0924], ["Ga", 0.2357, 0.7511, 0.0905], ["Ga", 0.5019, 0.0057, 0.0918], ["Ga", 0.7344, 0.2532, 0.0938], ["Ga", 0.5024, 0.4975, 0.0896], ["Ga", 0.7388, 0.7515, 0.0934], ["As", 0.1311, 0.3856, 0.0461], ["Sb", 0.3758, 0.1255, 0.038], ["As", 0.1109, 0.8829, 0.0449], ["Sb", 0.355, 0.6137, 0.0421], ["As", 0.6171, 0.3628, 0.0428], ["Sb", 0.8647, 0.1236, 0.0508], ["As", 0.6204, 0.8783, 0.0491], ["Sb", 0.8839, 0.642, 0.0467], ["Ga", 0.9825, 0.2748, 0.0141], ["Ga", 0.2515, 0.9731, 0.998], ["Ga", 0.9489, 0.8177, 0.998], ["Ga", 0.2101, 0.5084, 0.9837], ["Ga", 0.5426, 0.2046, 0.9884], ["Ga", 0.7375, 0.9994, 0.0015], ["Ga", 0.5208, 0.7307, 0.0098], ["Ga", 0.7452, 0.5018, 0.0123], ["O", 0.9196, 0.3506, 0.9085], ["O", 0.3424, 0.8616, 0.7116], ["O", 0.9743, 0.2169, 0.5549], ["O", 0.4687, 0.4904, 0.6339], ["Ti", 0.77, 0.37, 0.8001], ["Ti", 0.0121, 0.232, 0.9129], ["O", 0.726, 0.7053, 0.7405], ["O", 0.6542, 0.5333, 0.6876], ["O", 0.1916, 0.4331, 0.8251], ["O", 0.9682, 0.9411, 0.5937], ["O", 0.5466, 0.4756, 0.9315], ["O", 0.3095, 0.4202, 0.9523], ["Ti", 0.4148, 0.413, 0.9143], ["O", 0.9907, 0.0472, 0.7879], ["O", 0.7746, 0.4908, 0.763], ["O", 0.7496, 0.8354, 0.5058], ["O", 0.8695, 0.46, 0.5656], ["O", 0.1481, 0.2932, 0.8937], ["Ti", 0.6026, 0.7717, 0.5348], ["O", 0.6229, 0.6639, 0.4863], ["O", 0.3535, 0.9042, 0.8246], ["Ti", 0.4778, 0.9431, 0.7245], ["O", 0.845, 0.32, 0.7199], ["O", 0.6102, 0.7609, 0.6602], ["Ti", 0.6876, 0.8225, 0.783], ["O", 0.6282, 0.4278, 0.5896], ["Ti", 0.4496, 0.003, 0.5656], ["O", 0.2519, 0.2966, 0.5132], ["O", 0.0825, 0.455, 0.7417], ["O", 0.2252, 0.0187, 0.9418], ["Ti", 0.4474, 0.1707, 0.8839], ["Ti", 0.1224, 0.213, 0.6364], ["O", 0.5119, 0.6641, 0.5601], ["O", 0.5693, 0.2434, 0.6444], ["Ti", 0.3104, 0.7356, 0.5733], ["O", 0.1822, 0.2004, 0.5808], ["Ti", 0.7672, 0.3507, 0.5746], ["O", 0.5073, 0.3796, 0.7046], ["O", 0.0191, 0.3135, 0.667], ["O", 0.5975, 0.8597, 0.8278], ["O", 0.765, 0.5226, 0.9519], ["O", 0.117, 0.717, 0.8658], ["Ti", 0.0914, 0.2919, 0.5325], ["O", 0.4813, 0.2477, 0.9326], ["Ti", 0.6592, 0.8914, 0.6334], ["O", 0.0782, 0.5527, 0.6622], ["Ti", 0.2786, 0.9842, 0.8926], ["Ti", 0.9601, 0.1801, 0.8173], ["O", 0.3948, 0.2247, 0.7709], ["O", 0.1512, 0.8643, 0.7816], ["O", 0.7573, 0.949, 0.7665], ["Ti", 0.3453, 0.7459, 0.9406], ["Ti", 0.7574, 0.9899, 0.5197], ["O", 0.1044, 0.5952, 0.4882], ["Ti", 0.5999, 0.6775, 0.7057], ["O", 0.557, 0.8183, 0.7434], ["O", 0.7984, 0.926, 0.6537], ["O", 0.3357, 0.847, 0.9804], ["O", 0.5372, 0.9165, 0.5194], ["O", 0.3223, 0.5639, 0.5782], ["O", 0.7953, 0.7182, 0.8123], ["Ti", 0.3253, 0.6954, 0.6882], ["O", 0.568, 0.0091, 0.605], ["O", 0.6426, 0.1515, 0.7393], ["O", 0.9753, 0.7816, 0.6493], ["Ti", 0.8726, 0.2447, 0.6681], ["Ti", 0.0727, 0.6612, 0.9195], ["O", 0.5013, 0.4636, 0.5149], ["O", 0.0703, 0.9442, 0.6941], ["O", 0.2846, 0.5257, 0.6825], ["O", 0.3888, 0.1191, 0.6074], ["O", 0.5684, 0.9751, 0.6789], ["O", 0.645, 0.0993, 0.9742], ["Ti", 0.3187, 0.4646, 0.6209], ["O", 0.1335, 0.1907, 0.8126], ["O", 0.3553, 0.7184, 0.6377], ["O", 0.7703, 0.4629, 0.845], ["O", 0.4128, 0.1037, 0.6982], ["O", 0.7421, 0.2897, 0.5248], ["O", 0.6717, 0.8161, 0.5825], ["Ti", 0.4946, 0.5068, 0.567], ["O", 0.5393, 0.1356, 0.8382], ["O", 0.2887, 0.7393, 0.5185], ["Ti", 0.5926, 0.3984, 0.6523], ["O", 0.8925, 0.5784, 0.703], ["O", 0.8119, 0.1912, 0.7951], ["Ti", 0.0034, 0.5184, 0.5431], ["Ti", 0.2979, 0.178, 0.7249], ["O", 0.2015, 0.1537, 0.6763], ["Ti", 0.3893, 0.4518, 0.7243], ["Ti", 0.5396, 0.1947, 0.782], ["Ti", 0.3212, 0.5325, 0.825], ["O", 0.6354, 0.626, 0.9973], ["O", 0.0248, 0.7714, 0.9494], ["O", 0.379, 0.5346, 0.8767], ["O", 0.8369, 0.9027, 0.9772], ["Ti", 0.8686, 0.6466, 0.7627], ["O", 0.9693, 0.7404, 0.7407], ["O", 0.1704, 0.7747, 0.5905], ["O", 0.9889, 0.1124, 0.6344], ["O", 0.3741, 0.8825, 0.5787], ["O", 0.1084, 0.149, 0.4887], ["O", 0.0616, 0.5219, 0.9552], ["O", 0.7581, 0.3746, 0.6544], ["Ti", 0.8126, 0.6095, 0.8584], ["O", 0.9616, 0.5756, 0.805], ["O", 0.4988, 0.7123, 0.9462], ["O", 0.8203, 0.224, 0.6093], ["O", 0.6256, 0.3219, 0.796], ["O", 0.0684, 0.8826, 0.5175], ["O", 0.7577, 0.0384, 0.5725], ["O", 0.3831, 0.3166, 0.8643], ["O", 0.2831, 0.674, 0.8099], ["O", 0.6978, 0.6557, 0.8895], ["Ti", 0.0386, 0.8113, 0.5652], ["Ti", 0.1353, 0.4296, 0.6863], ["O", 0.4443, 0.0102, 0.8918], ["Ti", 0.9122, 0.4683, 0.9444], ["O", 0.3995, 0.4764, 0.7808], ["O", 0.3994, 0.1159, 0.5288], ["O", 0.9296, 0.5957, 0.8973], ["Ti", 0.0512, 0.4552, 0.7962], ["O", 0.2267, 0.049, 0.7508], ["O", 0.2708, 0.3374, 0.7193], ["O", 0.8909, 0.3913, 0.9933], ["Ti", 0.4869, 0.9649, 0.8318], ["Ti", 0.1836, 0.8886, 0.7252], ["O", 0.4956, 0.0207, 0.7744], ["O", 0.027, 0.1966, 0.9655], ["O", 0.6674, 0.0853, 0.4848], ["O", 0.1028, 0.4253, 0.5672], ["O", 0.3869, 0.3571, 0.5823], ["O", 0.9023, 0.0361, 0.5175], ["O", 0.2967, 0.8212, 0.8929], ["O", 0.9808, 0.6701, 0.5564], ["Ti", 0.9529, 0.9406, 0.6528], ["Ti", 0.7925, 0.463, 0.7045], ["O", 0.0035, 0.3971, 0.4995], ["O", 0.9535, 0.1395, 0.8704], ["O", 0.4512, 0.624, 0.7156], ["Ti", 0.9037, 0.0983, 0.5798], ["Ti", 0.2303, 0.2738, 0.8494], ["Ti", 0.7792, 0.0972, 0.7485], ["Ti", 0.2162, 0.7967, 0.8359], ["Ti", 0.3276, 0.2261, 0.5601], ["Ti", 0.0185, 0.6825, 0.6878], ["O", 0.9513, 0.343, 0.8089], ["O", 0.2279, 0.6431, 0.9448], ["O", 0.1557, 0.9607, 0.8533], ["O", 0.1711, 0.7356, 0.7033], ["Ti", 0.5005, 0.1093, 0.6472], ["O", 0.2953, 0.1327, 0.8661], ["O", 0.2089, 0.3584, 0.6389], ["Ti", 0.6255, 0.6029, 0.9385], ["Ti", 0.1372, 0.0247, 0.8003], ["O", 0.8544, 0.1101, 0.6983]]}, "definitions": "The barrier for holes is the channel's valence edge less the insulator's, and that for electrons is the insulator's conduction edge less the channel's. By our own rule, the glass's valence edge passes over one filled level for every 20 anions, which in oxides usually puts it 0.2 to 0.7 eV under the highest, and with nitrogen can put it further. Its conduction edge passes over up to as many empty levels that are spread over fewer than ten atoms.", "run_times": ["r²SCAN and HSE06 on the channel's crystal in our DFT code (8 atoms): 91 s on 16 vCPUs (AMD EPYC).", "melt, quench and vibrations of the glass with PET-MAD, 6 runs (105 atoms): 1,273 to 3,228 s each on 4 vCPUs (AMD EPYC, Intel Xeon).", "r²SCAN relaxation of the glass in our DFT code, 6 runs (105 atoms): 143 to 1,404 s each on 16 vCPUs (AMD EPYC, Intel Xeon).", "levels of the glass in our DFT code, once with HSE06 and twice with dielectric-dependent PBE0, 6 runs (105 atoms): 282 to 732 s each on 16 vCPUs (AMD EPYC).", "melt and quench of the insulator on the channel with PET-MAD, 10 runs (244 atoms): 607 to 1,477 s each on 16 vCPUs (AMD EPYC, Intel Xeon).", "r²SCAN relaxation of the stack in our DFT code, 10 runs (244 atoms): 222 to 754 s each on 16 vCPUs (AMD EPYC, Intel Xeon)."]}